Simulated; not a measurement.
{"formula": "AgPS3", "space_group": "C2/m", "property": "effective masses", "method": {"name": "r²SCAN without spin–orbit coupling or phonons, as the bare bands' conductivity masses, averaged over each edge's carriers at 300 K", "program": "The DFT code and BoltzTraP2 26.3.1", "known_error": "In our tests against HSE06 with spin–orbit coupling, r²SCAN's mean masses were 8% off for the electrons of 12 semiconductors and 13% off for the holes of nine, which were mostly too light."}, "notes": ["A carrier's mass is the harmonic mean over directions.", "The distance to the next band is the least at one k-point, among the states within 0.1 eV of the edge.", "Coordinates of k are in the reciprocal axes of the conventional cell.", "The remaining notes are on the crystal's structure and ground state.", "r²SCAN puts Cu's and Ag's filled d levels too high, so such a compound's gap is typically 0.6 to 1.1 eV too narrow, and can close."], "caution": "The crystal's structure or ground state is in some doubt; see the notes after the results.", "structure": {"cell": {"a": 11.596, "b": 7.023, "c": 7.058, "beta": 129.25}, "sites": [["Ag", "4g", 0, 0.2298, 0], ["P", "4i", 0.1524, 0, 0.5886], ["S", "4h", 0, 0.2215, 0.5], ["S", "4i", 0.2, 0, 0.3599], ["S", "4i", 0.3228, 0, 0.9469]], "relaxed_in": "r²SCAN", "starting_structure": "a measured one from the Crystallography Open Database"}, "values": {"electron_mass_mₑ": 1.4, "electron_masses_by_direction_mₑ": {"at 18° from a": 1.1, "along b": 1.2, "at 18° from the normal to the ab plane": 2.9}, "electron_density_of_states_mass_mₑ": 1.6, "effective_density_of_conduction_states_at_300_K_per_cm3": 4.9e+19, "conduction_bottom_at": "zone-boundary point k = (0, 0, 0.5)", "distance_to_the_next_conduction_band_eV": 0.77, "hole_mass_mₑ": 2.1, "hole_masses_by_direction_mₑ": {"at 23° from the normal to the ab plane": 1.1, "at 23° from a": 3.1, "along b": 4.2}, "hole_density_of_states_mass_mₑ": 6.0, "effective_density_of_valence_states_at_300_K_per_cm3": 3.7e+20, "valence_top_at": "near k = (0.44, 0.22, −0.24)", "distance_to_the_next_valence_band_eV": 0.07}, "ground_state": {"method": "r²SCAN", "program": "dft", "energy_above_hull_meV_per_atom": 6, "magnetic_order": "none"}, "notes_on_the_results": {"notes": ["The remaining notes are on the crystal's structure and ground state.", "Its volume ends 5% larger than in the measured structure from which it began, which is beyond the usual error."]}, "run_times": {"this_property": ["r²SCAN single point with band energies, 2 runs (10 atoms, 48 k-points): 7 s (bands at 1 k-point) and 9 s (bands at 76 k-points) on 4 vCPUs (AMD EPYC).", "r²SCAN single point with band energies, 4 runs (10 atoms, 48 k-points): from 7 s (bands at 280 k-points) to 19 s (bands at 260 k-points) on 16 vCPUs, summing to 46 s.", "BoltzTraP2, band interpolation and Boltzmann transport (10 atoms, 3 bands, 576 irreducible k-points): 4 s on 4 vCPUs (AMD EPYC).", "Together these used 14 vCPU-minutes."]}}